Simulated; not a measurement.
{"formula": "Sr2MnTeO6", "space_group": "I4/m", "property": "lattice thermal conductivity", "of": {"temperature_K": 300}, "method": {"name": "harmonic phonons by finite displacements in r²SCAN+U", "program": "Our DFT code for the forces and phonopy 4.13 for the interpolation, with our own scripts for the force constants and sums", "known_error": "In our tests of r²SCAN, 11 of 136 crystals with a measured structure had an imaginary mode, and in 7 crystals whose lowest mode was at 20i to 73i cm⁻¹, VASP's lay within 9 cm⁻¹ of it."}, "notes": ["The values leave out spin–orbit coupling.", "The remaining notes are on the crystal's structure and ground state.", "In our tests on oxides of divalent Mn or Ni, the gap in r²SCAN with a U was mostly too narrow, by up to 1.8 eV.", "r²SCAN+U can choose the wrong magnetic order, or give one to a crystal that really has none."], "caution": "Some of these results are doubtful; see the notes after them.", "structure": {"cell": {"a": 5.651, "c": 8.146}, "sites": [["Sr", "4d", 0, 0.5, 0.25], ["Mn", "2a", 0, 0, 0], ["Te", "2b", 0, 0, 0.5], ["O", "4e", 0, 0, 0.2627], ["O", "8h", 0.2168, 0.3093, 0]], "relaxed_in": "r²SCAN+U (U = 1.7 eV on Mn)", "starting_structure": "a calculated one from the Open Quantum Materials Database"}, "values": {"conductivity_W_per_m_K": null}, "ground_state": {"method": "r²SCAN+U", "program": "our DFT code", "energy_above_hull_meV_per_atom": 0, "magnetic_order": "antiferromagnetic"}, "notes_on_the_results": {"notes": ["No conductivity was calculated, since the Boltzmann equation needs every phonon to be real.", "There are imaginary modes at 2 of the 4 wavevectors that were calculated. The lowest calculated mode is 43i cm⁻¹ at Γ. It has 91% of its kinetic energy on O. O moves furthest. So the crystal would distort at 0 K, unless zero-point motion prevents it. Heat can make such a structure stable, which harmonic phonons can't show."]}, "run_times": {"this_property": ["Our DFT code, r²SCAN+U single point, 47 runs (spin-polarised): from 12 s to 58 s (both of those: 20 atoms, 108 k-points) on 16 vCPUs, summing to 26 min.", "Our DFT code, PBEsol+U single point, 2 runs (20 atoms, spin-polarised): 10 s (36 k-points) and 21 s (150 k-points) on 4 vCPUs (AMD EPYC).", "Our DFT code, PBEsol+U relaxation (20 atoms, 36 k-points, spin-polarised, 5 steps): 8 s on 16 vCPUs (AMD EPYC).", "Our DFT code, PBEsol+U single point with band energies, 2 runs (20 atoms, 150 k-points, spin-polarised): 8 s (bands at 12 k-points) and 15 s (bands at 51 k-points) on 16 vCPUs (AMD EPYC).", "Our DFT code, PBEsol+U DFPT permittivity and Born charges with their ground state (20 atoms, 96 k-points, further k-points of its own for the field's response, spin-polarised): 52 s on 16 vCPUs (AMD EPYC).", "phonopy, phonon spectrum and thermal properties from given force constants (10 atoms): 5 s on 4 vCPUs (AMD EPYC).", "phonopy, phonon density of states from given force constants (10 atoms): 3 s on 4 vCPUs (AMD EPYC).", "Together these used 7.3 vCPU-hours."]}}